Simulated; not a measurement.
{"formula": "Sr5MgAg2", "space_group": "I4/mcm", "property": "plasma frequency and Fermi velocity", "method": {"name": "r²SCAN", "program": "The DFT code and BoltzTraP2 26.3.1", "known_error": "In our tests on 28 metals, its plasma frequencies missed the measured ones by 13% in the median and were mostly too high, most of all in the magnets Fe and FeSn, at 1.7 and 2.6 times the measured."}, "notes": ["BoltzTraP2 interpolated the bands from 288 irreducible k-points. The sums over the Fermi surface are at 300 K, without spin–orbit coupling. The plasma frequency is Drude's, unscreened. All electrons are taken to have one mean free path λ, which isn't calculated. Correlations that make electrons heavier are left out."], "values": {"plasma_frequency_eV": 2.66, "rms_fermi_velocity_1e5_m_per_s": 4.0, "resistivity_times_mean_free_path_1e-16_ohm_m2": 29.4, "lowest_plasma_frequency_eV": 2.29, "highest_plasma_frequency_eV": 2.83, "resistivity_times_mean_free_path_along_best_axis_1e-16_ohm_m2": 26.3, "resistivity_times_mean_free_path_along_worst_axis_1e-16_ohm_m2": 38.6}, "structure": {"cell": {"a": 8.728, "c": 16.123}, "sites": [["Sr", "4c", 0, 0, 0], ["Sr", "16l", 0.1668, 0.6668, 0.1387], ["Mg", "4a", 0, 0, 0.25], ["Ag", "8h", 0.3798, 0.8798, 0]], "relaxed_in": "r²SCAN", "starting_structure": "a calculated one from the Alexandria database"}, "ground_state": {"method": "r²SCAN", "program": "dft", "energy_above_hull_meV_per_atom": 0, "magnetic_order": "none"}, "notes_on_the_results": {"notes": ["The plasma frequency is 2.83 eV in the ab plane and 2.29 along c, with a root mean square of 2.66. On their own k-mesh, these sums have 0.65 states per eV and atom at the Fermi level.", "The resistivity times λ is 26.3 × 10⁻¹⁶ Ω m² in the ab plane and 38.6 along c, with a harmonic mean of 29.4."]}, "run_times": {"this_property": ["r²SCAN single point with band energies, 7 runs (16 atoms, 75 k-points): from 11 s (bands at 20 k-points) to 55 s (bands at 320 k-points) on 16 vCPUs (AMD EPYC), summing to 4.0 min.", "BoltzTraP2, band interpolation and Boltzmann transport, 4 runs (16 atoms, 10 bands): from 2 s (20 irreducible k-points) to 4 s (288 irreducible k-points) on 4 vCPUs (AMD EPYC), summing to 11 s.", "Together these used 64 vCPU-minutes."]}}